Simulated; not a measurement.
{"fragment": "Al(EtCp)I", "formula": "AlC7H9I", "abbreviations": {"EtCp": "ethylcyclopentadienyl, C7H9"}, "face": "IrAl(110)", "about": "Part of a network of reactions for the thermal atomic layer deposition of IrAl on itself. The slab was cut from the crystal at rev-vdW-DF2's lattice (a = 3.006 Å), and is 6.5 Å thick, with its lowest 50% of atoms held and Al and Ir outermost. In rev-vdW-DF2 it had the lowest surface energy, by only 1 to 3%, of 8 endings of 5 low-index faces that aren't polar, each in its smallest cell, at chemical potentials midway between those of the film's equilibria with its two neighbouring solids. In rev-vdW-DF2's tests of this slab with Cl, CO and an adatom, a finer k-mesh than the energies' moved an energy of adsorption by up to 0.04 eV (2.2%), a wider cell (where the site was the same) by 0.02 eV (1.0%), and more held layers by 0.08 eV (4.1%), where the percentages are of those energies' mean size.", "method": "Plane-wave PAW DFT. rev-vdW-DF2 made the structures and vibrations, from starts that learned potentials proposed, and r²SCAN+rVV10, optB88-vdW and RPBE are single points on those structures. optB88-vdW is close kin to rev-vdW-DF2, so their agreement shows little, and RPBE has no dispersion, so it binds large fragments too weakly. A star marks what is adsorbed. Each fragment is alone in its cell on a clean face, where a film that grows is crowded and rough. Energies are electronic, with no zero-point energy unless they say so. The slab is Al32Ir32, with its lowest 32 atoms held, in a cell of 1.02 nm² by 25 Å, with a dipole correction. Its k-mesh is 2×2 shifted for structures and 3×3 for energies, which are extrapolated from a Gaussian smearing of 0.2 eV. Each energy had a search for lower electronic states. rev-vdW-DF2's also tested for a magnet, and the other methods have spin only where it found one. Free molecules and solids were relaxed in rev-vdW-DF2 too, in cells and meshes of their own, and each method has one cutoff for them and the slab. Atoms count as bonded within 1.22 times the sum of their covalent radii plus 0.1 Å, and hollows of different stacking aren't told apart. Wavenumbers are with the slab held still, so by the reduced mass the stretch of a bond to one of its atoms is too low, by up to about half where that atom is much the lighter.", "search": "The learned potential PET-MAD relaxed 112 starts, which were made by docking it at random sites. It then tried 96 changes to the lowest. Another learned potential relaxed 144 more starts. DFT relaxed 6 of the proposed structures. Its state came from none of those searches' starts, but from a second search or a saddle's descent.", "known_errors": ["Against 9 binding energies of H, O and small molecules on Ru, Rh and Ir, derived from measurements, the mean absolute error was 0.33 eV (29% of the mean size) in rev-vdW-DF2, 0.49 (43%) in r²SCAN+rVV10, 0.33 (29%) in optB88-vdW and 0.29 (25%) in RPBE. In rev-vdW-DF2, all of them were too strong. RPBE's error is mostly that of NH₃ and two alkanes, which it binds too weakly or not at all. In rev-vdW-DF2, 7 differences between them of over 0.2 eV (0.61 on average) were 25% off, and 100% had the right sign. So rev-vdW-DF2 missed our pass mark (0.2 eV and 25%, with differences under 50% off and 85% right in sign). Trends between faces are barely tested. No measured case had a halogen, a precursor or a large ligand, or was on Mo or a compound.", "In all 26 whole reactions that were checked against tabulated enthalpies (of metal halides, carbonyls and RuO₄), all four methods put the way from the gaseous precursor to the film too far uphill, by a mean 1.6 to 1.9 eV a molecule (47% to 57% of the mean size). Their spread doesn't show this error, and how it's shared among the steps is unknown.", "A random 75 early fragments were searched again, about three times as hard and from another seed. In rev-vdW-DF2 that found a state over 0.1 eV lower (3% of a mean formation energy) in 6 of them, by at most 0.8 eV. The larger ones among them had had about 50 to 65 starts on PET-MAD, where later ones have 112."], "first_starts_that_became_something_else_on_PET-MAD": {"Al(EtCp)* + I*": 75, "AlI* + (EtCp)*": 1}, "formation_energy_eV": {"reaction": "Al(solid) + 7 CH4(g) + HI(g) → Al(EtCp)I* + 10 H2(g)", "rev-vdW-DF2": 2.64, "r²SCAN+rVV10": 3.01, "optB88-vdW": 2.69, "RPBE": 5.54, "range": "2.90 eV, 84% of their mean size (0.37 eV without RPBE)", "signs": "agree"}, "in_rev-vdW-DF2": {"bonded": "Al to 2 Al and 2 Ir; C to 1 Ir (×4); C to 1 Al", "bonds_to_the_slab_Å": {"Al1–Ir(s)": [2.52, 2.52], "Al1–Al(s)": [2.56, 3.11], "C9–Ir(s)": [2.29], "C10–Al(s)": [2.33], "C12–Ir(s)": [2.22], "C14–Ir(s)": [2.21], "C16–Ir(s)": [2.23]}, "own_bonds_Å": {"C2–C6": 1.52, "C6–C9": 1.52, "Al1–C10": 2.19, "C9–C10": 1.53, "C10–C12": 1.52, "C12–C14": 1.45, "C9–C16": 1.45, "C14–C16": 1.5, "Al1–I18": 2.53}, "bader_charge_e": 0.27, "bader_charges_e": {"Al1": 1.99, "C2": 0.01, "C6": 0.05, "C9": -0.1, "C10": -0.7, "C12": -0.13, "C14": -0.15, "C16": -0.15, "I18": -0.72}, "work_function_eV": {"clean": 5.22, "with_it": 4.69}, "d_band_centre_of_the_bonded_atoms_when_clean_eV": -1.69, "largest_move_of_a_slab_atom_Å": 0.19, "wavenumbers_cm-1": "23 32 86 101 111 140 159 169 198 231 253 263 307 376 393 435 453 541 588 619 739 750 817 863 876 918 936 961 968 987 1024 1037 1053 1089 1155 1177 1245 1261 1290 1317 1345 1353 1412 1425 1435 2818 2850 2870 2891 2971 3011 3049 3056 3064", "poses_and_their_eV_above_it_on_the_structures_mesh": [["Al to 2 Al and 2 Ir; C to 1 Ir (×4); C to 1 Al", 0.0], ["Al to 2 Al and 2 Ir; C to 1 Ir", 0.56], ["Al to 1 Al and 2 Ir; C to 1 Ir; H to 1 Ir; I to 1 Ir", 0.84], ["Al to 1 Al and 1 Ir; C to 1 Ir (×2); I to 1 Ir", 0.85]], "structure_Å": "Al1 0.00 0.00 1.77; C2 -5.03 -0.72 3.13; H3 -5.60 0.14 3.53; H4 -5.52 -1.03 2.19; H5 -5.15 -1.55 3.84; C6 -3.56 -0.40 2.93; H7 -3.02 -1.30 2.58; H8 -3.11 -0.19 3.92; C9 -3.19 0.80 2.07; C10 -1.74 1.26 2.19; H11 -1.43 1.11 3.25; C12 -1.79 2.76 1.94; H13 -1.03 3.39 2.41; C14 -3.17 3.19 1.92; H15 -3.51 4.11 2.41; C16 -4.04 1.97 1.95; H17 -5.02 2.02 2.43; I18 0.96 -0.68 4.02; Al(s) -1.42 1.00 -0.11; Al(s) 2.07 -1.48 -0.02; Ir(s) 1.20 1.00 -0.20; Ir(s) -0.54 -1.47 -0.20; Ir(s) -4.00 1.02 -0.06; Ir(s) -2.31 3.43 -0.11"}, "doubts": ["Some of these results are doubtful; see the notes after them."], "notes_on_the_results": {"doubts": ["It has a ring that lies on the slab, and holds its Al by only one carbon, so it's well on the way to splitting.", "In DFT 2 of its 6 starts didn't stay whole, and the lowest of those became Al(EtCp)* + I*, so this minimum may be a high and short-lived one, whose energy is no guide to how strongly the face binds it."]}, "run_times": ["a search for a fragment's poses with the learned potential PET-MAD (82 atoms): 921 s on 16 vCPUs (Intel Xeon).", "relaxations with a learned potential, and not DFT (82 atoms): 37 s on one shared H100.", "rev-vdW-DF2 relaxation of a slab, 7 runs (64 to 82 atoms): 18 to 294 s each on 16 vCPUs (AMD EPYC, Intel Xeon).", "rev-vdW-DF2 single point on a slab, with a search for lower electronic states, 3 runs (64 to 82 atoms): 13 to 224 s each on 16 vCPUs (AMD EPYC).", "r²SCAN+rVV10 single point on a slab, with a search for lower electronic states, 2 runs (64 to 82 atoms): 79 to 116 s each on 16 vCPUs (AMD EPYC).", "optB88-vdW single point on a slab, with a search for lower electronic states, 2 runs (64 to 82 atoms): 30 to 58 s each on 16 vCPUs (AMD EPYC, Intel Xeon).", "RPBE single point on a slab, with a search for lower electronic states, 2 runs (64 to 82 atoms): 19 to 50 s each on 16 vCPUs (AMD EPYC).", "rev-vdW-DF2 force constants of an adsorbate by finite differences in the DFT code, 3 runs (82 atoms): 320 to 630 s each on 16 vCPUs (AMD EPYC, Intel Xeon)."]}